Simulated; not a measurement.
{"series": "GaSe-type Ga₂SSe (Se–Ga–Ga–S from the bottom) on one layer, antiparallel, on a common lattice", "what_changes": "the lower layer", "about": "These values are gathered from the members' own records, and the series may have further members that aren't given here. A pair of members is compared in the methods that have both. The methods disagree on it if two put it in opposite orders, each by more than any stated margin, and it's otherwise too close to tell if one is within that margin. Signs are counted likewise. A percentage is null where the mean size is within the margin. Agreement between methods doesn't show that they're right.", "quantities": [{"quantity": "the size of the change in the potential's step between the two hollow stackings, in mV", "methods_and_checks": ["Plane-wave PAW DFT in VASP, for free-standing layers with static nuclei, each in its method's own structure. Any values in HSE06 or the RPA are instead single points on the r²SCAN+rVV10 structures. Each layer's type of structure is assumed, and it may never have been made in that form. r²SCAN+rVV10's steps are 10% off measured ones in bilayers and 20% in thicker stacks, for BN and dichalcogenides. It puts MoS₂'s above those of WS₂, MoSe₂ and WSe₂, where the one study of all four puts it lowest. Barriers, binding energies and gaps weren't checked against measurements, and the one wall's width that was is 51% too large. "], "members": [{"member": "GaS", "r²SCAN+rVV10": 2.2, "LDA": 4.3, "HSE06-D3(BJ)": 4.7}, {"member": "GaSe", "r²SCAN+rVV10": 0.2, "LDA": 1.4, "HSE06-D3(BJ)": 0.3}, {"member": "H-MoTe₂", "r²SCAN+rVV10": 13.4, "LDA": 17.2, "HSE06-D3(BJ)": 12.8}, {"member": "HfS₂", "r²SCAN+rVV10": 54.7, "LDA": 99.6, "HSE06-D3(BJ)": 43.4}, {"member": "PtSe₂", "note": "Its own record lists a doubt.", "r²SCAN+rVV10": 95.7, "LDA": 156.2, "HSE06-D3(BJ)": 90.5}, {"member": "SnS₂", "r²SCAN+rVV10": 54.1, "LDA": 103.7, "HSE06-D3(BJ)": 43.5}, {"member": "ZrS₂", "r²SCAN+rVV10": 66.5, "LDA": 117.8, "HSE06-D3(BJ)": 53.1}], "agreement": {"margin": 1.0, "all methods": {"on_each_member's_sign": {"agree": 6, "disagree": 0, "too_close_to_tell": 1}, "on_each_pair's_order": {"agree": 18, "disagree": 1, "too_close_to_tell": 2}}, "LDA against r²SCAN+rVV10": {"on_each_member's_sign": {"agree": 6, "disagree": 0, "too_close_to_tell": 1}, "on_each_pair's_order": {"agree": 20, "disagree": 0, "too_close_to_tell": 1}, "mean_difference": 30.5, "mean_absolute_difference_as_percent_of_the_mean_size": 74.4, "mean_absolute_difference_in_changes_between_members_as_percent_of_their_mean_size": 70.6}, "HSE06-D3(BJ) against r²SCAN+rVV10": {"on_each_member's_sign": {"agree": 6, "disagree": 0, "too_close_to_tell": 1}, "on_each_pair's_order": {"agree": 20, "disagree": 0, "too_close_to_tell": 1}, "mean_difference": -5.5, "mean_absolute_difference_as_percent_of_the_mean_size": 15.2, "mean_absolute_difference_in_changes_between_members_as_percent_of_their_mean_size": 17.6}}}, {"quantity": "the barrier to sliding out of the lower hollow, in meV per cell"}, {"quantity": "the binding energy, in meV/Å²"}, {"quantity": "the spacing in the lower hollow, in Å", "methods_and_checks": ["Plane-wave PAW DFT in VASP, for free-standing layers with static nuclei, each in its method's own structure. Any values in HSE06 or the RPA are instead single points on the r²SCAN+rVV10 structures. Each layer's type of structure is assumed, and it may never have been made in that form. r²SCAN+rVV10's steps are 10% off measured ones in bilayers and 20% in thicker stacks, for BN and dichalcogenides. It puts MoS₂'s above those of WS₂, MoSe₂ and WSe₂, where the one study of all four puts it lowest. Barriers, binding energies and gaps weren't checked against measurements, and the one wall's width that was is 51% too large. "], "members": [{"member": "GaS", "r²SCAN+rVV10": 3.277, "LDA": 3.111}, {"member": "GaSe", "r²SCAN+rVV10": 3.346, "LDA": 3.153}, {"member": "GaSe-type Ga₂SSe (S–Ga–Ga–Se from the bottom)", "r²SCAN+rVV10": 3.348, "LDA": 3.157}, {"member": "H-MoTe₂", "r²SCAN+rVV10": 3.45, "LDA": 3.223}, {"member": "HfS₂", "r²SCAN+rVV10": 3.175, "LDA": 2.955}, {"member": "PtSe₂", "note": "Its own record lists a doubt.", "r²SCAN+rVV10": 3.204, "LDA": 2.952}, {"member": "SnS₂", "r²SCAN+rVV10": 3.19, "LDA": 2.953}, {"member": "ZrS₂", "r²SCAN+rVV10": 3.144, "LDA": 2.919}], "agreement": {"margin": 0.005, "all methods": {"on_each_member's_sign": {"agree": 8, "disagree": 0}, "on_each_pair's_order": {"agree": 23, "disagree": 3, "too_close_to_tell": 2}}, "LDA against r²SCAN+rVV10": {"on_each_member's_sign": {"agree": 8, "disagree": 0}, "on_each_pair's_order": {"agree": 24, "disagree": 0, "too_close_to_tell": 4}, "mean_difference": -0.214, "mean_absolute_difference_as_percent_of_the_mean_size": 6.5, "mean_absolute_difference_in_changes_between_members_as_percent_of_their_mean_size": 26.5}}}, {"quantity": "the gap in the hollow that is lower in r²SCAN+rVV10, in eV", "methods_and_checks": ["Plane-wave PAW DFT in VASP, for free-standing layers with static nuclei, each in its method's own structure. Any values in HSE06 or the RPA are instead single points on the r²SCAN+rVV10 structures. Each layer's type of structure is assumed, and it may never have been made in that form. r²SCAN+rVV10's steps are 10% off measured ones in bilayers and 20% in thicker stacks, for BN and dichalcogenides. It puts MoS₂'s above those of WS₂, MoSe₂ and WSe₂, where the one study of all four puts it lowest. Barriers, binding energies and gaps weren't checked against measurements, and the one wall's width that was is 51% too large. "], "members": [{"member": "GaS", "r²SCAN+rVV10": 2.213, "LDA": 1.804, "HSE06": 2.67}, {"member": "GaSe", "r²SCAN+rVV10": 2.142, "LDA": 1.684, "HSE06": 2.584}, {"member": "GaSe-type Ga₂SSe (S–Ga–Ga–Se from the bottom)", "r²SCAN+rVV10": 2.213, "LDA": 1.784, "HSE06": 2.649}, {"member": "H-MoTe₂", "r²SCAN+rVV10": 1.046, "LDA": 1.083, "HSE06": 1.348}, {"member": "HfS₂", "r²SCAN+rVV10": 1.036, "LDA": 0.649, "HSE06": 1.481}, {"member": "PtSe₂", "note": "Its own record lists a doubt.", "r²SCAN+rVV10": 1.385, "LDA": 1.047, "HSE06": 1.844}, {"member": "SnS₂", "r²SCAN+rVV10": 0.977, "LDA": 0.691, "HSE06": 1.462}, {"member": "ZrS₂", "r²SCAN+rVV10": 0.821, "LDA": 0.508, "HSE06": 1.261}], "agreement": {"margin": 0.02, "all methods": {"on_each_member's_sign": {"agree": 8, "disagree": 0}, "on_each_pair's_order": {"agree": 23, "disagree": 4, "too_close_to_tell": 1}}, "LDA against r²SCAN+rVV10": {"on_each_member's_sign": {"agree": 8, "disagree": 0}, "on_each_pair's_order": {"agree": 24, "disagree": 2, "too_close_to_tell": 2}, "mean_difference": -0.323, "mean_absolute_difference_as_percent_of_the_mean_size": 22.5, "mean_absolute_difference_in_changes_between_members_as_percent_of_their_mean_size": 23.1}, "HSE06 against r²SCAN+rVV10": {"on_each_member's_sign": {"agree": 8, "disagree": 0}, "on_each_pair's_order": {"agree": 24, "disagree": 1, "too_close_to_tell": 3}, "mean_difference": 0.433, "mean_absolute_difference_as_percent_of_the_mean_size": 29.3, "mean_absolute_difference_in_changes_between_members_as_percent_of_their_mean_size": 7.4}}}]}